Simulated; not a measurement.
{"formula": "PtAg15", "space_group": "P-6m2", "property": "electric field gradients and quadrupole couplings", "method": {"name": "r²SCAN", "program": "dft", "known_error": "In our tests on 74 crystals, 83 quadrupole couplings of various elements lay typically 10% from the measured ones, and within 25% four times in five, though small ones can be far off."}, "notes": ["Spin–orbit coupling is left out, which can move the gradients at and beside Pt. In our tests it moved some heavy elements' by next to nothing, and Bi's in Bi₂Se₃ by over half."], "caution": "Some of these results are doubtful; see the notes after them.", "structure": {"cell": {"a": 5.776, "c": 9.49}, "sites": [["Pt", "1a", 0, 0, 0], ["Ag", "1b", 0, 0, 0.5], ["Ag", "2h", "1/3", "2/3", 0.252], ["Ag", "3j", 0.4994, 0.5006, 0], ["Ag", "3k", 0.5008, 0.4992, 0.5], ["Ag", "6n", 0.8343, 0.1657, 0.2479]], "relaxed_in": "r²SCAN", "starting_structure": "a calculated one from the Alexandria database"}, "values": {"sites": null}, "ground_state": {"method": "r²SCAN", "program": "dft", "energy_above_hull_meV_per_atom": 7, "magnetic_order": "none"}, "notes_on_the_results": {"notes": ["The gradients are for atoms at rest. Vzz is the tensor's principal value of largest size, in 10²¹ V/m², and η its asymmetry. A site's number counts its element's sites in the structure's order. None is given as a value, since a gradient at Pt didn't settle.", "The gradient at Pt didn't settle, since its Vzz of about +1.07 changes by 0.75 on a coarser mesh of k-points.", "Vzz at other sites: Ag1 +0.73, Ag2 +0.17, Ag3 −5.84, Ag4 −0.28, Ag5 −3.10. Vzz at Ag2 and Ag4 is unsure, since it changes much with the k-points.", "At another element's site that isn't called unsure, a coarser mesh of k-points may change the gradient by up to a quarter, or by 0.04 × 10²¹ V/m² where it is small."]}, "run_times": {"this_property": ["r²SCAN single point with electric field gradients (16 atoms, 847 k-points, 800 eV cutoff): 1.8 min on 16 vCPUs (Intel Xeon).", "r²SCAN single point with electric field gradients (16 atoms, 486 k-points, 800 eV cutoff): 3.3 min on 4 vCPUs (Intel Xeon).", "Together these used 42 vCPU-minutes."]}}